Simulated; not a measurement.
{"formula": "BaPd", "space_group": "Pnma", "property": "plasma frequency and Fermi velocity", "method": {"name": "r²SCAN", "program": "The DFT code and BoltzTraP2 26.3.1", "known_error": "In our tests on 28 metals, its plasma frequencies missed the measured ones by 13% in the median and were mostly too high, most of all in the magnets Fe and FeSn, at 1.7 and 2.6 times the measured."}, "notes": ["BoltzTraP2 interpolated the bands from 1008 irreducible k-points. The sums over the Fermi surface are at 300 K, without spin–orbit coupling. The plasma frequency is Drude's, unscreened. All electrons are taken to have one mean free path λ, which isn't calculated. Correlations that make electrons heavier are left out."], "caution": "Some of these results are doubtful; see the notes after them.", "structure": {"cell": {"a": 8.356, "b": 4.68, "c": 6.252}, "sites": [["Ba", "4c", 0.1838, 0.25, 0.1303], ["Pd", "4c", 0.0354, 0.25, 0.6227]], "relaxed_in": "r²SCAN", "starting_structure": "a calculated one from the Alexandria database"}, "values": {"plasma_frequency_eV": 1.16, "rms_fermi_velocity_1e5_m_per_s": 3.12, "resistivity_times_mean_free_path_1e-16_ohm_m2": 125, "lowest_plasma_frequency_eV": 1.08, "highest_plasma_frequency_eV": 1.29, "resistivity_times_mean_free_path_along_best_axis_1e-16_ohm_m2": 91.5, "resistivity_times_mean_free_path_along_worst_axis_1e-16_ohm_m2": 162}, "ground_state": {"method": "r²SCAN", "program": "dft", "energy_above_hull_meV_per_atom": 23, "magnetic_order": "none"}, "notes_on_the_results": {"notes": ["The plasma frequency is 1.29 eV along b, 1.11 along c and 1.08 along a, with a root mean square of 1.16. On their own k-mesh, these sums have 0.16 states per eV and atom at the Fermi level.", "The resistivity times λ is 91.5 × 10⁻¹⁶ Ω m² along b, 146 along c and 162 along a, with a harmonic mean of 125.", "In this method it has few carriers, whose number rests on a slight overlap of the bands, so these figures are only rough.", "The remaining notes are on the crystal's structure and ground state.", "The crystal lies 23 meV per atom above another structure of this formula, one from the Materials Project in space group P6_3/mmc.", "Another structure of this formula, one from the Materials Project in space group Cmcm, lies 15 meV per atom below the crystal."]}, "run_times": {"this_property": ["r²SCAN single point with band energies (8 atoms, 200 k-points, bands at 60 k-points): 29 s on 4 vCPUs (Intel Xeon).", "r²SCAN single point with band energies, 6 runs (8 atoms, 200 k-points): from 14 s (bands at 378 k-points) to 40 s (bands at 1,008 k-points) on 16 vCPUs (Intel Xeon), summing to 2.5 min.", "BoltzTraP2, band interpolation and Boltzmann transport, 4 runs (8 atoms, 4 bands): from 3 s (60 irreducible k-points) to 7 s (1,008 irreducible k-points) on 4 vCPUs (AMD EPYC), summing to 18 s.", "Together these used 44 vCPU-minutes."]}}